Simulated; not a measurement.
{"formula": "ZnCoF4", "space_group": "C2/c", "property": "effective masses", "method": {"name": "r²SCAN+U without spin–orbit coupling or phonons, as the bare bands' conductivity masses, averaged over each edge's carriers at 300 K", "program": "The DFT code and BoltzTraP2 26.3.1"}, "notes": ["A carrier's mass is the harmonic mean over directions.", "The distance to the next band is the least at one k-point, among the states within 0.1 eV of the edge.", "The moments are held in their order, which a real crystal may have lost at 300 K. Another order, even of nearly the same energy, can halve or double a heavy mass.", "These masses can depend strongly on the U, and with the same U two codes differed by a quarter in one of our tests. Real carriers in such a crystal may hop as small polarons, which are left out.", "The remaining notes are on the crystal's structure and ground state.", "In our tests on five chlorides and bromides, the gap in r²SCAN with a U was up to 1.5 eV too narrow. We have tested no fluoride, whose gap may be several eV too narrow.", "r²SCAN+U can choose the wrong magnetic order, or give one to a crystal that really has none."], "caution": "Some of these results are doubtful; see the notes after them.", "values": {"electron_mass_mₑ": 0.53, "electron_masses_by_direction_mₑ": {"at 13° from the normal to the ab plane": 0.55, "across that direction": 0.52}, "electron_density_of_states_mass_mₑ": 0.52, "effective_density_of_conduction_states_at_300_K_per_cm3": 9.4e+18, "distance_to_the_next_conduction_band_of_its_spin_eV": 0.45, "hole_mass_mₑ": 16, "hole_masses_by_direction_mₑ": {"at 11° from c": 14, "along b": 15, "at 11° from the normal to the bc plane": 21}, "hole_density_of_states_mass_mₑ": 12, "effective_density_of_valence_states_at_300_K_per_cm3": 1.1e+21, "distance_to_the_next_valence_band_of_its_spin_eV": 0.0}, "structure": {"cell": {"a": 10.962, "b": 5.178, "c": 5.006, "beta": 112.91}, "sites": [["Zn", "4e", 0, 0.2149, 0.25], ["Co", "4c", 0.25, 0.25, 0], ["F", "8f", 0.1134, 0.0735, 0.6562], ["F", "8f", 0.1383, 0.4285, 0.2032]], "relaxed_in": "r²SCAN+U (U = 2.3 eV on Co)", "starting_structure": "a calculated one from the Alexandria database"}, "ground_state": {"method": "r²SCAN+U", "program": "dft", "energy_above_hull_meV_per_atom": 68, "magnetic_order": "antiferromagnetic"}, "notes_on_the_results": {"notes": ["The magnetic cell is twice as large as the crystal's primitive cell. That folds the bands, so the next band can be the same one, brought from another wavevector.", "The remaining notes are on the crystal's structure and ground state.", "The crystal's relaxation moved far from the starting structure.", "Another structure of this formula, one from Alexandria in space group P2_1/c, lies 68 meV per atom below the crystal."], "on_the_method": {"known_error": "We have no test on magnets or on bands as narrow as its holes', whose masses depend strongly on the functional and the U, and whose real carriers often hop as small polarons."}}, "run_times": {"this_property": ["r²SCAN+U single point with band energies, 5 runs (24 atoms, 150 k-points, spin-polarised): from 38 s (bands at 64 k-points) to 87 s (bands at 320 k-points) on 16 vCPUs (Intel Xeon), summing to 5.1 min.", "BoltzTraP2, band interpolation and Boltzmann transport (24 atoms, 12 bands, 348 irreducible k-points): 8 s on 4 vCPUs (AMD EPYC).", "Together these used 82 vCPU-minutes."]}}